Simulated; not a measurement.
{"formula": "V5Cr6Mn", "space_group": "Cmmm", "property": "relaxed structure and formation energy", "method": {"name": "r²SCAN", "program": "dft", "known_error": "On magnetic metals in our tests, it missed measured formation enthalpies by 0.08 eV per atom and volumes by 2% on average. Its competing phases and elements may have used any of our builds. Put on one zero, their energies agreed within 0.13 meV per atom in nine of ten, but about one magnetic run in fifty ended in another state."}, "notes": ["A learned potential took the relaxation's first steps, and DFT finished it. No distortion of lower symmetry was looked for, except any that an order of spins or orbitals brings, so the crystal may be unstable against one.", "The hull is built from a list of measured and predicted phases of these elements, in the same method. Most of those were relaxed by a learned potential and then loosely by DFT, which in a few left the potential's cell as it was.", "In our tests the cohesive energies of 22 transition metals missed by 0.4 eV per atom on average, and a compound carries its elements' errors in proportion.", "The states at the Fermi level are averaged over about 0.1 eV.", "A label such as V1 counts that element's sites, in the structure's order.", "The formation energy is relative to bcc V, antiferromagnetic bcc Cr and antiferromagnetic δ-Mn (lower in r²SCAN than its usual form).", "Our list of phases has no other structure of this formula, so none was compared.", "r²SCAN puts the magnetic metals Cr, Fe and Co too low in energy beside many of their compounds, so one that has been made can seem unstable, most of all where that element is among its competing phases. In our tests, the formation energies of CoSb, Co₂P, Zr₂Co, HfCo₂, FeGe, FeSi and Cr₃Si lay about 0.1 to 0.2 eV per atom above measured ones, but those of Pt's alloys with Cr or Fe (CrPt₃, FePt, FePt₃ and Fe₃Pt) lay about as far below.", "r²SCAN can give a metal moments that are too large, or that the real one lacks, and can choose the wrong order."], "structure": {"cell": {"a": 4.175, "b": 12.523, "c": 5.898}, "sites": [["V", "2a", 0, 0, 0], ["V", "4i", 0, 0.333, 0], ["V", "4j", 0, 0.3332, 0.5], ["Cr", "4l", 0, 0.5, 0.2493], ["Cr", "8n", 0, 0.1668, 0.2505], ["Mn", "2d", 0, 0, 0.5]], "relaxed_in": "r²SCAN", "before_relaxation": {"source": "a calculated one from the Alexandria database", "space_group": "Cmmm", "cell": {"a": 4.092, "b": 12.297, "c": 5.792}, "sites": [["V", "2a", 0, 0, 0], ["V", "4i", 0, 0.3339, 0], ["V", "4j", 0, 0.334, 0.5], ["Cr", "4l", 0, 0.5, 0.2526], ["Cr", "8n", 0, 0.1649, 0.2521], ["Mn", "2d", 0, 0, 0.5]]}}, "values": {"formation_energy_eV_per_atom": -0.003, "energy_above_hull_meV_per_atom": 37, "cohesive_energy_eV_per_atom": 3.96, "band_gap_eV": 0.0, "states_at_fermi_level_per_eV_per_atom": 0.69, "unenhanced_sommerfeld_coefficient_mJ_per_K2_per_mol_of_atoms": 1.62, "density_g_per_cm3": 6.7, "volume_Å3_per_atom": 12.85, "magnetic_order": "ferrimagnetic", "kind_of_order_is_decided_in_this_method": true, "net_moment_μB_per_formula_unit": 2.67, "dimensions_of_bonding": 3, "is_polar": false, "nearest_neighbours_Å": {"V–Cr": 2.55, "Cr–Mn": 2.56}, "neighbours": {"V1": "8 Cr (4 at 2.55 and 4 at 2.56 Å), 2 Mn at 2.95 Å and 4 V at 2.95 Å", "V2": "8 Cr (2 at 2.55 and 6 at 2.56 Å) and 6 V at 2.95 Å", "V3": "8 Cr (6 at 2.55 and 2 at 2.56 Å), 4 V at 2.95 Å and 2 Mn at 2.95 Å", "Cr1": "6 V (2 at 2.55 and 4 at 2.56 Å), 2 Mn at 2.56 Å and 6 Cr (1 at 2.94, 4 at 2.95 and 1 at 2.96 Å)", "Cr2": "7 V (4 at 2.55 and 3 at 2.56 Å), 1 Mn at 2.56 Å and 6 Cr (1 at 2.94 and 5 at 2.95 Å)", "Mn": "8 Cr at 2.56 Å and 6 V at 2.95 Å"}, "lowest_mixture_of_other_formulas": [{"formula": "Cr", "share_of_atoms": 0.417}, {"formula": "V2CrMn", "space_group": "Fm-3m", "share_of_atoms": 0.333, "formation_energy_eV_per_atom": -0.12, "structure_is_from": "the Materials Project"}, {"formula": "V", "share_of_atoms": 0.25}], "energy_above_that_mixture_meV_per_atom": 37}, "run_times": {"relaxation_and_ground_state": ["The learned potential PET-OMat, first guess at the structure, which DFT may not use (12 atoms): 8 s on 4 vCPUs (Intel Xeon).", "r²SCAN single point, 4 runs (12 atoms, spin-polarised): from 60 s (72 k-points) to 4.3 min (216 k-points, light settings) on 4 vCPUs (AMD EPYC), summing to 8.0 min.", "r²SCAN single point, 3 runs (spin-polarised, light settings): from 85 s (12 atoms, 192 k-points) to 1.9 min (12 atoms, 216 k-points) on 16 vCPUs, summing to 5.0 min.", "r²SCAN relaxation, 6 runs: from 12 s (12 atoms, 270 k-points, 5 steps) to 32 s (24 atoms, 140 k-points, spin-polarised, 6 steps) on 16 vCPUs, summing to 2.0 min.", "r²SCAN single point, 26 runs (12 atoms): from 11 s (216 k-points, light settings) to 41 s (216 k-points, spin-polarised, light settings) on 4 vCPUs (AMD EPYC), summing to 11 min.", "r²SCAN single point, 26 runs (spin-polarised): from 12 s (12 atoms, 216 k-points, light settings) to 58 s (24 atoms, 135 k-points, light settings) on 16 vCPUs, summing to 9.2 min.", "r²SCAN single point, with its SCF unconverged (12 atoms, 192 k-points, spin-polarised, light settings): 2.6 min on 4 vCPUs (AMD EPYC).", "r²SCAN single point with band energies (12 atoms, 560 k-points, bands at 244 k-points, spin-polarised): 39 s on 16 vCPUs (AMD EPYC).", "Together these used 5.9 vCPU-hours."]}}